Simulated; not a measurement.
{"formula": "ScFeAl", "space_group": "Imma", "property": "relaxed structure and formation energy", "method": {"name": "r²SCAN", "program": "dft", "known_error": "On magnetic metals in our tests, it missed measured formation enthalpies by 0.08 eV per atom and volumes by 2% on average. Its competing phases and elements may have used any of our builds. Put on one zero, their energies agreed within 0.13 meV per atom in nine of ten, but about one magnetic run in fifty ended in another state."}, "notes": ["A learned potential took the relaxation's first steps, and DFT finished it. No distortion of lower symmetry was looked for, except any that an order of spins or orbitals brings, so the crystal may be unstable against one.", "The hull is built from a list of measured and predicted phases of these elements, in the same method. Most of those were relaxed by a learned potential and then loosely by DFT, which in a few left the potential's cell as it was.", "In our tests the cohesive energies of 22 transition metals missed by 0.4 eV per atom on average, and a compound carries its elements' errors in proportion.", "The states at the Fermi level are averaged over about 0.1 eV.", "The formation energy is relative to hcp Sc (ferromagnetic in r²SCAN, unlike the real metal; the moments lower that metal by about 40 meV per Sc atom), ferromagnetic bcc Fe and fcc Al.", "r²SCAN puts the magnetic metals Cr, Fe and Co too low in energy beside many of their compounds, so one that has been made can seem unstable, most of all where that element is among its competing phases. In our tests, the formation energies of CoSb, Co₂P, Zr₂Co, HfCo₂, FeGe, FeSi and Cr₃Si lay about 0.1 to 0.2 eV per atom above measured ones, but those of Pt's alloys with Cr or Fe (CrPt₃, FePt, FePt₃ and Fe₃Pt) lay about as far below.", "r²SCAN can give a metal moments that are too large, or that the real one lacks, and can choose the wrong order."], "values": {"formation_energy_eV_per_atom": -0.366, "energy_above_hull_meV_per_atom": 4, "cohesive_energy_eV_per_atom": 4.46, "band_gap_eV": 0.0, "states_at_fermi_level_per_eV_per_atom": 0.69, "unenhanced_sommerfeld_coefficient_mJ_per_K2_per_mol_of_atoms": 1.62, "density_g_per_cm3": 4.37, "volume_Å3_per_atom": 16.2, "magnetic_order": "ferromagnetic", "kind_of_order_is_decided_in_this_method": true, "net_moment_μB_per_formula_unit": 1.64, "dimensions_of_bonding": 3, "is_polar": false, "nearest_neighbours_Å": {"Fe–Fe": 2.57, "Fe–Al": 2.58, "Sc–Fe": 2.95}, "neighbours": {"Sc": "6 Fe (2 at 2.95 and 4 at 3.07 Å), 6 Al (4 at 3.00 and 2 at 3.07 Å) and 4 Sc (2 at 3.12 and 2 at 3.21 Å)", "Fe": "2 Fe at 2.57 Å, 4 Al at 2.58 Å and 6 Sc (2 at 2.95 and 4 at 3.07 Å) [icosahedron]", "Al": "4 Fe at 2.58 Å, 2 Al at 2.62 Å and 6 Sc (4 at 3.00 and 2 at 3.07 Å) [icosahedron]"}, "lowest_mixture_of_other_formulas": [{"formula": "Sc6Fe5Al7", "space_group": "P6_3/mcm", "share_of_atoms": 0.857, "formation_energy_eV_per_atom": -0.405, "structure_is_by_analogy": true}, {"formula": "ScFe2", "space_group": "Fd-3m", "share_of_atoms": 0.143, "formation_energy_eV_per_atom": -0.164, "structure_is_from": "the Materials Project"}], "energy_above_that_mixture_meV_per_atom": 4}, "structure": {"cell": {"a": 5.131, "b": 5.237, "c": 7.237}, "sites": [["Sc", "4e", 0, 0.25, 0.6168], ["Fe", "4c", 0.25, 0.25, 0.25], ["Al", "4a", 0, 0, 0]], "relaxed_in": "r²SCAN", "before_relaxation": {"source": "a calculated one from the Alexandria database", "space_group": "Imma", "cell": {"a": 5.144, "b": 5.241, "c": 7.064}, "sites": [["Sc", "4e", 0, 0.25, 0.6132], ["Fe", "4c", 0.25, 0.25, 0.25], ["Al", "4a", 0, 0, 0]]}}, "notes_on_the_results": {"notes": ["Another structure of this formula, one from the Materials Project in space group Amm2, lies 3 meV per atom below the crystal, which counts as a tie, and has nearly the same volume."]}, "run_times": {"relaxation_and_ground_state": ["The learned potential PET-OMat, first guess at the structure, which DFT may not use (6 atoms): 9 s on 4 vCPUs (AMD EPYC).", "r²SCAN single point, 2 runs (6 atoms, spin-polarised): 11 s (5×5×5 k-mesh) and 11 s (7×7×7 k-mesh, light settings) on 4 vCPUs (AMD EPYC).", "r²SCAN relaxation, 5 runs (spin-polarised): from 7 s (6 atoms, 432 k-points, 6 steps) to 41 s (24 atoms, 120 k-points, 5 steps) on 16 vCPUs, summing to 1.8 min.", "r²SCAN single point, 7 runs (light settings): from 5 s (6 atoms, 7×7×7 k-mesh) to 20 s (12 atoms, 192 k-points, spin-polarised) on 4 vCPUs (AMD EPYC), summing to 70 s.", "r²SCAN single point, 10 runs (spin-polarised): from 6 s (12 atoms, 192 k-points, light settings) to 49 s (24 atoms, 256 k-points) on 16 vCPUs, summing to 2.8 min.", "r²SCAN single point with band energies (6 atoms, 1,024 k-points, bands at 371 k-points, spin-polarised): 18 s on 16 vCPUs (AMD EPYC).", "Together these used 84 vCPU-minutes."]}}